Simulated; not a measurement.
{"fragment": "CH3OH", "formula": "CH4O", "face": "TaSi₂(10-12)", "about": "Part of a network of reactions for the thermal atomic layer deposition of TaSi2 on itself. The slab was cut from the crystal at rev-vdW-DF2's lattice (a = 4.800, c = 6.586 Å), and is 7.6 Å thick, with its lowest 52% of atoms held and Si outermost. In rev-vdW-DF2 it had the lowest surface energy of 24 endings of 6 low-index faces that aren't polar, each in its smallest cell, at chemical potentials midway between those of the film's equilibria with its two neighbouring solids. In rev-vdW-DF2's tests of this slab with Cl, CO and an adatom, a finer k-mesh than the energies' moved an energy of adsorption by up to 0.009 eV (0.6%), a wider cell (where the site was the same) by 0.01 eV (0.7%), and more held layers by 0.06 eV (3.8%), where the percentages are of those energies' mean size.", "method": "Plane-wave PAW DFT. rev-vdW-DF2 made the structures and vibrations, from starts that learned potentials proposed, and r²SCAN+rVV10, optB88-vdW and RPBE are single points on those structures. optB88-vdW is close kin to rev-vdW-DF2, so their agreement shows little, and RPBE has no dispersion, so it binds large fragments too weakly. A star marks what is adsorbed. Each fragment is alone in its cell on a clean face, where a film that grows is crowded and rough. Energies are electronic, with no zero-point energy unless they say so. The slab is Ta27Si60, with its lowest 45 atoms held, in a cell of 1.53 nm² by 25 Å, with a dipole correction. Its k-mesh is 2×2 shifted for structures and 3×3 shifted for energies, which are extrapolated from a Gaussian smearing of 0.2 eV. Each energy had a search for lower electronic states. rev-vdW-DF2's also tested for a magnet, and the other methods have spin only where it found one. Free molecules and solids were relaxed in rev-vdW-DF2 too, in cells and meshes of their own, and each method has one cutoff for them and the slab. Atoms count as bonded within 1.22 times the sum of their covalent radii plus 0.1 Å, and hollows of different stacking aren't told apart. Wavenumbers are with the slab held still, so by the reduced mass the stretch of a bond to one of its atoms is too low, by up to about half where that atom is much the lighter.", "search": "The learned potential PET-MAD relaxed 40 starts, which were made by docking it at random sites. It then tried 16 changes to the lowest. Another learned potential relaxed 96 more starts. DFT relaxed 5 of the proposed structures.", "known_errors": ["Against 9 binding energies of H, O and small molecules on Ru, Rh and Ir, derived from measurements, the mean absolute error was 0.33 eV (29% of the mean size) in rev-vdW-DF2, 0.49 (43%) in r²SCAN+rVV10, 0.33 (29%) in optB88-vdW and 0.29 (25%) in RPBE. In rev-vdW-DF2, all of them were too strong. RPBE's error is mostly that of NH₃ and two alkanes, which it binds too weakly or not at all. In rev-vdW-DF2, 7 differences between them of over 0.2 eV (0.61 on average) were 25% off, and 100% had the right sign. So rev-vdW-DF2 missed our pass mark (0.2 eV and 25%, with differences under 50% off and 85% right in sign). Trends between faces are barely tested. No measured case had a halogen, a precursor or a large ligand, or was on Mo or a compound.", "A random 75 early fragments were searched again, about three times as hard and from another seed. In rev-vdW-DF2 that found a state over 0.1 eV lower (3% of a mean formation energy) in 6 of them, by at most 0.8 eV. The larger ones among them had had about 50 to 65 starts on PET-MAD, where later ones have 112."], "adsorption_energy_eV": {"reaction": "CH3OH(g) → CH3OH*", "rev-vdW-DF2": -0.59, "r²SCAN+rVV10": -0.68, "optB88-vdW": -0.62, "RPBE": -0.04, "range": "0.64 eV, 133% of their mean size (0.09 eV without RPBE)", "signs": "agree"}, "formation_energy_eV": {"reaction": "CH4(g) + H2O(g) → CH3OH* + H2(g)", "rev-vdW-DF2": 0.58, "r²SCAN+rVV10": 0.6, "optB88-vdW": 0.53, "RPBE": 1.24, "range": "0.71 eV, 96% of their mean size (0.07 eV without RPBE)", "signs": "agree"}, "desorption": {"about": "Whole, by detailed balance with an ideal gas, assuming that every collision sticks with no barrier, on 15 sites a nm². It may react sooner. The adsorbate's atoms vibrate harmonically on a rigid slab, with imaginary modes and those under 50 cm⁻¹ raised to that, which understates the entropy of what is loosely bound.", "°C": [200, 300, 400], "rev-vdW-DF2_zero_point_change_on_adsorbing_eV": 0.05, "free_energy_of_adsorption_at_10_Pa_eV": {"rev-vdW-DF2": [0.62, 0.86, 1.1], "r²SCAN+rVV10": [0.54, 0.78, 1.02], "optB88-vdW": [0.6, 0.84, 1.08]}, "log10_rate_constant_per_s": {"rev-vdW-DF2": [10.8, 11.7, 12.3], "r²SCAN+rVV10": [9.9, 11.0, 11.7], "optB88-vdW": [10.5, 11.5, 12.1], "range": [0.9, 0.7, 0.6]}, "unbound_at_this_structure_or_too_weakly_bound_for_a_rate_in": ["RPBE"]}, "in_rev-vdW-DF2": {"bonded": "O to 1 Ta", "bonds_to_the_slab_Å": {"O5–Ta(s)": [2.38]}, "own_bonds_Å": {"C1–H2": 1.1, "C1–H3": 1.1, "C1–H4": 1.1, "C1–O5": 1.45, "O5–H6": 0.98}, "bader_charge_e": -0.04, "bader_charges_e": {"C1": 0.43, "H2": 0.04, "H3": 0.03, "H4": 0.03, "O5": -1.12, "H6": 0.56}, "work_function_eV": {"clean": 4.94, "with_it": 4.38}, "d_band_centre_of_the_bonded_atoms_when_clean_eV": 0.62, "largest_move_of_a_slab_atom_Å": 0.13, "wavenumbers_cm-1": "73 89 127 174 186 257 486 954 1029 1125 1271 1406 1429 1438 2931 3014 3048 3501", "poses_and_their_eV_above_it_on_the_structures_mesh": [["O to 1 Ta", 0.0], ["O to 1 Ta", 0.02], ["O to 1 Ta", 0.06], ["O to 1 Ta", 0.08]], "structure_Å": "C1 0.00 0.00 2.58; H2 -0.33 0.98 2.20; H3 -0.85 -0.70 2.57; H4 0.42 0.10 3.59; O5 1.04 -0.46 1.68; H6 1.40 -1.32 1.99; Ta(s) 0.85 -0.75 -0.67"}, "run_times": ["a search for a fragment's poses with the learned potential PET-MAD (93 atoms): 357 s on 16 vCPUs (Intel Xeon).", "relaxations with a learned potential, and not DFT (93 atoms): 21 s on one shared H100.", "rev-vdW-DF2 relaxation of a slab, 6 runs (87 to 93 atoms): 36 to 1,229 s each on 16 vCPUs (AMD EPYC, Intel Xeon).", "rev-vdW-DF2 single point on a slab, with a search for lower electronic states, 3 runs (87 to 93 atoms): 24 to 517 s each on 16 vCPUs (AMD EPYC, Intel Xeon).", "r²SCAN+rVV10 single point on a slab, with a search for lower electronic states, 2 runs (87 to 93 atoms): 135 to 424 s each on 16 vCPUs (AMD EPYC, Intel Xeon).", "optB88-vdW single point on a slab, with a search for lower electronic states, 2 runs (87 to 93 atoms): 43 to 190 s each on 16 vCPUs (AMD EPYC, Intel Xeon).", "RPBE single point on a slab, with a search for lower electronic states, 2 runs (87 to 93 atoms): 48 to 55 s each on 16 vCPUs (AMD EPYC).", "rev-vdW-DF2 force constants of an adsorbate by finite differences in the DFT code (93 atoms): 649 s on 16 vCPUs (AMD EPYC)."]}